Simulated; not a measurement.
{"formula": "Pb4(CO3)Cl6·H2O", "space_group": "P2_1/m", "property": "phonon spectrum", "method": {"name": "harmonic phonons by finite displacements in r²SCAN+rVV10", "program": "Our DFT code for the forces and phonopy 4.13 for the interpolation, with our own scripts for the force constants and sums", "known_error": "In our tests of r²SCAN, 11 of 136 crystals with a measured structure had an imaginary mode, and in 7 crystals whose lowest mode was at 20i to 73i cm⁻¹, VASP's lay within 9 cm⁻¹ of it."}, "notes": ["The LO–TO splitting is from Born charges and ε∞ found by perturbation theory in our DFT code with r²SCAN.", "The optical frequencies at Γ are without the shift of the longitudinal modes.", "The zone's boundary is listed only where a wave doubles the cell.", "A negative frequency is an imaginary one.", "Wavevectors q are in the reciprocal axes of the conventional cell.", "The vibrations are calculated without spin–orbit coupling, which can shift them with such heavy atoms.", "The remaining notes are on the crystal's structure and ground state.", "The gap in r²SCAN+rVV10 is typically 20 to 30% too narrow, by our tests.", "With spin–orbit coupling a gap in r²SCAN+rVV10 is usually too narrow, so it needn't be nearer the real one than the gap without."], "caution": "Some of these results are doubtful; see the notes after them.", "structure": {"cell": {"a": 4.176, "b": 9.162, "c": 16.496, "beta": 91.68}, "sites": [["Pb", "2e", 0.2406, 0.25, 0.4631], ["Pb", "2e", 0.2498, 0.25, 0.9856], ["Pb", "4f", 0.3065, 0.5119, 0.7675], ["H", "4f", 0.258, 0.6667, 0.3976], ["C", "2e", 0.9097, 0.25, 0.7446], ["O", "2e", 0.173, 0.25, 0.7883], ["O", "2e", 0.7466, 0.25, 0.5655], ["O", "4f", 0.2094, 0.6273, 0.2788], ["Cl", "2e", 0.2143, 0.25, 0.2821], ["Cl", "2e", 0.7576, 0.25, 0.1043], ["Cl", "4f", 0.2606, 0.5495, 0.0863], ["Cl", "4f", 0.2666, 0.5296, 0.5869]], "relaxed_in": "r²SCAN+rVV10", "starting_structure": "a measured one from the Crystallography Open Database"}, "values": {"has_imaginary_modes": null, "highest_frequency_cm-1": 3589, "optical_frequencies_at_gamma_cm-1": [12, 25, 27, 27, 29, 32, 32, 33, 39, 40, 42, 43, 46, 47, 52, 62, 64, 72, 72, 75, 82, 84, 89, 96, 98, 100, 108, 110, 110, 115, 115, 118, 121, 124, 124, 125, 126, 136, 139, 140, 140, 141, 142, 145, 147, 149, 154, 159, 160, 163, 163, 165, 171, 174, 174, 175, 177, 179, 182, 182, 185, 195, 202, 209, 212, 215, 218, 226, 230, 246, 246, 260, 263, 301, 302, 366, 382, 591, 591, 672, 672, 691, 691, 716, 716, 841, 842, 1070, 1070, 1368, 1373, 1452, 1453, 1615, 1620, 3555, 3559, 3586, 3586], "highest_longitudinal_frequency_at_gamma_cm-1": 3589, "frequencies_at_zone_boundary_cm-1": {"q = (0, 0, 1/2)": [-5, 13, 14, 17, 28, 29, 30, 32, 32, 33, 33, 33, 37, 38, 43, 44, 46, 50, 52, 71, 71, 77, 81, 82, 84, 96, 99, 102, 103, 107, 110, 113, 114, 116, 118, 123, 125, 130, 131, 134, 135, 136, 136, 142, 143, 144, 149, 150, 153, 158, 159, 162, 163, 165, 170, 171, 172, 175, 177, 179, 182, 182, 185, 194, 204, 205, 210, 212, 215, 216, 229, 230, 246, 246, 260, 263, 302, 302, 366, 382, 591, 591, 672, 673, 691, 691, 716, 716, 842, 842, 1070, 1070, 1373, 1373, 1452, 1453, 1620, 1621, 3555, 3565, 3586, 3586], "q = (0, 1/2, 0)": [20, 20, 28, 28, 30, 30, 32, 32, 34, 34, 40, 40, 41, 41, 50, 50, 63, 63, 66, 66, 74, 74, 81, 81, 90, 90, 96, 96, 100, 100, 104, 104, 117, 117, 122, 122, 127, 127, 129, 129, 137, 137, 140, 140, 142, 142, 149, 149, 156, 156, 162, 162, 165, 165, 170, 170, 171, 171, 174, 174, 181, 181, 191, 191, 205, 205, 210, 210, 216, 216, 224, 224, 249, 249, 277, 277, 300, 300, 388, 388, 591, 591, 672, 672, 691, 691, 718, 718, 841, 841, 1070, 1070, 1369, 1369, 1474, 1474, 1615, 1615, 3556, 3556, 3589, 3589], "q = (0, 1/2, 1/2)": [24, 24, 28, 28, 29, 29, 31, 31, 34, 34, 39, 39, 41, 41, 51, 51, 60, 60, 67, 67, 76, 76, 83, 83, 89, 89, 95, 95, 100, 100, 108, 108, 116, 116, 122, 122, 126, 126, 131, 131, 136, 136, 138, 138, 144, 144, 151, 151, 156, 156, 158, 158, 164, 164, 168, 168, 172, 172, 178, 178, 181, 181, 191, 191, 202, 202, 212, 212, 216, 216, 223, 223, 249, 249, 277, 277, 300, 300, 387, 387, 591, 591, 672, 672, 691, 691, 718, 718, 841, 841, 1070, 1070, 1369, 1369, 1473, 1473, 1615, 1615, 3556, 3556, 3589, 3589], "q = (1/2, 0, 0)": [27, 29, 31, 31, 32, 34, 40, 40, 45, 47, 49, 50, 54, 54, 63, 66, 66, 70, 79, 79, 85, 88, 90, 94, 96, 98, 101, 102, 104, 105, 107, 109, 110, 111, 113, 114, 122, 123, 127, 127, 131, 132, 133, 134, 135, 142, 142, 144, 146, 146, 148, 149, 150, 150, 154, 156, 159, 170, 170, 176, 177, 179, 183, 185, 202, 203, 206, 214, 214, 218, 230, 232, 234, 235, 250, 251, 287, 287, 361, 362, 614, 616, 666, 667, 720, 721, 725, 725, 843, 843, 1070, 1070, 1398, 1398, 1426, 1426, 1609, 1609, 3550, 3550, 3584, 3584], "q = (1/2, 0, 1/2)": [27, 30, 30, 31, 33, 33, 40, 40, 44, 47, 49, 51, 54, 54, 64, 66, 66, 69, 77, 82, 83, 87, 90, 96, 96, 97, 100, 102, 103, 106, 106, 110, 111, 112, 113, 115, 120, 122, 125, 128, 131, 131, 132, 133, 138, 142, 142, 144, 144, 147, 147, 148, 152, 153, 156, 157, 161, 162, 172, 175, 177, 180, 183, 184, 202, 205, 208, 212, 215, 217, 231, 231, 234, 235, 250, 251, 287, 287, 361, 362, 614, 616, 666, 667, 720, 720, 725, 725, 843, 843, 1070, 1070, 1398, 1398, 1426, 1426, 1609, 1609, 3550, 3550, 3584, 3584], "q = (1/2, 1/2, 1/2)": [28, 28, 31, 31, 32, 32, 41, 41, 46, 46, 49, 49, 59, 59, 65, 65, 74, 74, 79, 79, 85, 85, 89, 89, 97, 97, 102, 102, 103, 103, 108, 108, 114, 114, 117, 117, 124, 124, 126, 126, 132, 132, 133, 133, 137, 137, 139, 139, 142, 142, 149, 149, 152, 152, 155, 155, 162, 162, 173, 173, 179, 179, 184, 184, 204, 204, 208, 208, 220, 220, 222, 222, 238, 238, 252, 252, 287, 287, 362, 362, 614, 614, 666, 666, 721, 721, 725, 725, 843, 843, 1070, 1070, 1398, 1398, 1426, 1426, 1609, 1609, 3550, 3550, 3584, 3584], "q = (1/2, 1/2, 0)": [28, 28, 31, 31, 32, 32, 40, 40, 46, 46, 48, 48, 60, 60, 65, 65, 74, 74, 78, 78, 87, 87, 89, 89, 98, 98, 100, 100, 103, 103, 107, 107, 113, 113, 118, 118, 122, 122, 128, 128, 130, 130, 133, 133, 136, 136, 139, 139, 143, 143, 150, 150, 152, 152, 154, 154, 160, 160, 174, 174, 179, 179, 185, 185, 202, 202, 209, 209, 220, 220, 222, 222, 238, 238, 252, 252, 287, 287, 362, 362, 614, 614, 666, 666, 721, 721, 725, 725, 843, 843, 1070, 1070, 1398, 1398, 1426, 1426, 1609, 1609, 3550, 3550, 3584, 3584]}, "dispersion_cm-1": {"(ζ, 0, 0)": {"ζ = 0": [0, 0, 0, 12, 25, 27, 27, 29, 32, 32, 34, 39, 40, 42, 43, 46, 47, "…", 1620, 3555, 3559, 3586, 3586], "ζ = 1/24*": [-2, 7, 11, 12, 23, 26, 28, 30, 33, 33, 36, 39, 41, 43, 43, "…", 1620, 3555, 3559, 3586, 3586], "ζ = 1/4*": [17, 22, 22, 29, 33, 35, 38, 39, 39, 43, 45, 53, 55, 57, 59, "…", 1615, 3552, 3554, 3585, 3585], "ζ = 1/2": [27, 29, 31, 31, 32, 34, 40, 40, 45, 47, 49, 50, 54, 54, 63, "…", 1609, 3550, 3550, 3584, 3584]}, "(0, ζ, 0)": {"ζ = 0": [0, 0, 0, 12, 25, 27, 27, 32, 32, 33, 34, 39, 40, 42, 43, 46, 47, "…", 1620, 3555, 3559, 3586, 3589], "ζ = 1/4*": [10, 18, 24, 25, 28, 29, 30, 32, 33, 34, 34, 40, 40, 41, 45, "…", 1618, 3555, 3558, 3587, 3589], "ζ = 1/2": [20, 20, 28, 28, 30, 30, 33, 33, 34, 34, 40, 40, 41, 41, 50, 50, 63, 63, 66, 66, 74, 74, 81, 81, 90, 90, 96, 96, 100, 100, "…", 1369, 1369, 1474, 1474, 1615, 1615, 3556, 3556, 3589, 3589]}, "(0, 0, ζ)": {"ζ = 0": [0, 0, 0, 12, 25, 27, 27, 29, 32, 32, 33, 39, 40, 42, 43, 46, 47, "…", 1621, 3555, 3565, 3586, 3586], "ζ = 1/4*": [-4, 8, 12, 16, 22, 28, 29, 30, 32, 32, 33, 38, 39, 42, 43, "…", 1621, 3555, 3565, 3586, 3586], "ζ = 1/2": [-5, 13, 14, 17, 28, 29, 30, 32, 33, 33, 33, 33, 37, 38, 43, 44, "…", 1621, 3555, 3565, 3586, 3586]}}, "density_of_states": {"bin_width_cm-1": 200, "percent_of_modes": [63, 15, 1, 7, 2, 2, 2, 2, 2, 0, 0, 0, 0, 0, 0, 0, 0, 4], "percent_imaginary": "<0.1"}, "mean_frequency_cm-1": null, "zero_point_energy_meV_per_atom": null, "vibrational_entropy_J_per_K_mol_atoms": null, "isochoric_heat_capacity_J_per_K_mol_atoms": null}, "ground_state": {"method": "r²SCAN+rVV10", "program": "our DFT code", "energy_above_hull_meV_per_atom": 0, "magnetic_order": "none"}, "notes_on_the_results": {"notes": ["The force constants are from frozen waves at 8 distinct wavevectors, on a superlattice that is at least 8 Å across. One more wave was calculated, where the interpolation was imaginary.", "It isn't settled whether any mode is imaginary. The lowest calculated mode is 5i cm⁻¹ at q = (0, 0, 1/2). That mode's stiffness is within the calculation's noise of zero. It has 74% of its kinetic energy on Pb and 18% on Cl, and moves the atoms mostly along b. H moves furthest.", "The sums over the modes don't count as values, since they need every mode to be real, which is in doubt. With every imaginary mode taken as a real one of the same size, the sums over the zone give a mean frequency of 424 cm⁻¹, a zero-point energy of 78.8 meV per atom, and at 298 K an entropy of 32.5 and a heat capacity of 19.8 J/(K·mol of atoms). The lowest gap in the spectrum runs from 277 to 287 cm⁻¹.", "The dispersion's lines are in the reciprocal axes of the conventional cell, and run from Γ up to the wave that doubles the primitive cell. A point with * is interpolated, which is least sure for the lowest branches, and can make a real mode imaginary. At ζ = 0 the longitudinal modes have their shift for that direction. On a superlattice under 10 Å across, a low mode with * can be off by half or more, as one was in our test of HfVGe. Here the interpolation may well make the lowest modes too soft. Only the lowest and the highest modes are listed, and … stands for the rest."]}, "run_times": {"this_property": ["Our DFT code, r²SCAN+rVV10 single point, 309 runs: from 13 s (34 atoms, 32 k-points) to 81 s (102 atoms, 12 k-points) on 16 vCPUs (AMD EPYC), summing to 3.1 h.", "Our DFT code, r²SCAN DFPT permittivity and Born charges with their ground state (34 atoms, 16 k-points, further k-points of its own for the field's response): 37 s on 16 vCPUs (AMD EPYC).", "phonopy, phonon spectrum and thermal properties from given force constants (34 atoms): 11 s on 4 vCPUs (AMD EPYC).", "phonopy, phonon density of states from given force constants (34 atoms): 4 s on 4 vCPUs (AMD EPYC).", "phonopy, phonon dispersion from given force constants (34 atoms): 3 s on 4 vCPUs (AMD EPYC).", "Together these used 51 vCPU-hours."]}}